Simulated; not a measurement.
{"formula": "ZnS", "space_group": "F-43m", "property": "the optical frequencies, with the atoms that move in each", "method": {"name": "lattice dynamics at Γ, starting from the crystal as relaxed in BLYP", "program": "our DFT code", "run_in": "BLYP", "as_run": ["Our DFT code calculated the vibrations at Γ by perturbation theory in BLYP, for the relaxed crystal."], "in_general": "The harmonic frequencies at the zone centre of the primitive cell are calculated in the ground state's own method and magnetic order, for a metal or an insulator. They leave out the longitudinal shift, anharmonicity and the rest of the zone, so they can't show that a crystal is stable. Against 15 or more crystals' measurements, r²SCAN's and HSE06's highest frequency was typically 2 or 3% off, more if soft. Our DFT code gives the force constants, or VASP the forces on displaced atoms, from which our own scripts take them. The scripts impose the crystal's symmetry and the acoustic sum rule, and find the modes."}, "notes": ["Our DFT code calculated the vibrations at Γ by perturbation theory in BLYP, for the relaxed crystal."], "structure": {"cell": {"a": 5.542}, "sites": [["Zn", "4a", 0, 0, 0], ["S", "4c", 0.25, 0.25, 0.25]], "relaxed_in": "BLYP", "starting_structure": "a measured one from the Crystallography Open Database"}, "values": {"lowest_optical_vibration_at_Γ_in_cm⁻¹": 241, "highest_vibration_at_Γ_without_the_longitudinal_shift_in_cm⁻¹": 241}, "notes_on_the_results": {"notes": ["Optical vibrations at Γ in cm⁻¹: 241 (×3). Its kinetic energy is 67% S and 33% Zn. In a polar crystal these are the transverse frequencies.", "Each element's frequency in cm⁻¹, if one of its atoms moved in every primitive cell, all in step, with the other atoms held, as a root mean square over sites and directions: Zn 138 and S 197. That leaves out the forces between an atom and its own copies, the nearest 3.9 Å away, so an atom that moved alone could be far faster. The root mean square of all the frequencies at Γ, with the three acoustic ones as zero, is 170 cm⁻¹."]}, "run_times": {"this_calculation": ["Our DFT code, BLYP DFPT Γ-point phonons with their ground state (2 atoms, 7×7×7 k-mesh): 12 s on 4 vCPUs (Intel Xeon)."]}}